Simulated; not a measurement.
{"material": "amorphous SiO₂/largely crystalline HfO₂ with an oxide layer of 50% Ba and 50% Pa", "family": "dipole layers between amorphous silica and largely crystalline hafnia", "design": {"dopant": "Ba", "codopant": "Pa", "share": 50}, "added_cations_1e14_per_cm2": {"Ba": 3.63, "Pa": 3.63}, "method": "Learned potentials made this structure. NEP89 quenched the two films, and PET-MAD relaxed them, and then, with every mass set to 25 u, melted the middle of the stack at 5000 K, held it at 3200 K for 4.5 ps, cooled it to 1400 K in 9 ps and then to 100 K, and relaxed it. r²SCAN at 500 eV (PAW, Γ point, dipole correction) then relaxed it for up to 12 steps, towards 0.12 eV/Å. Atoms tagged 0 stayed where the potentials put them, and those tagged 2 moved as one body. The undoped stacks' and crystalline oxides' values were calculated beforehand in the DFT code, with the same PAW files. A threshold shift is the vacuum step of a blank, which is the same stack with a layer of HfO₂, less this stack's.", "check_against_measurements": "This method missed its check: for six elements, differences between mean shifts were 0.32 V off, where 0.25 was allowed and predicting no change gives 0.44. That supports a large change's direction, and not its size. The other quantities are unchecked. No measured shift was compared for Ba. No measured shift was compared for Pa.", "limits": "There is no silicon channel, gate metal or fixed charge, and the layer was put at the interface by hand. The potentials have no explicit long-range electrostatics. PET-MAD's energies favour large dipoles more than r²SCAN's do, so it probably exaggerates differences between layers. The slab's free faces can set its gap. The melt's height is fixed by an assumed volume for each oxide, which the added thickness mostly repeats.", "note": "This is one small glass. Its step scatters from glass to glass by 0.6 to 1.2 V, depending on the layer, so only the mean of many is a prediction. A state's shares are as the DFT code divides it among the atoms, and another division would give other shares.", "zero_of_the_shifts": "The blank only adds HfO₂ to HfO₂, which should shift nothing, yet its vacuum step lies 0.26 ± 0.05 V from that of the stack with no layer, for an unknown cause. So the zero of these shifts is unsure by about that much, and those from the blank were mostly more negative than the measured ones.", "threshold_shift_of_all_cells_V": {"mean": -0.665, "standard_error": 0.073, "cells": 128, "mean_from_the_stack_with_no_layer": -0.401}, "r2SCAN": {"vacuum_step_hafnia_less_silica_eV": -0.77, "slab_gap_eV": 2.728, "highest_filled_state_shares": {"O": 0.79, "Si": 0.01, "Hf": 0.01, "Pa": 0.17, "Ba": 0.02}, "lowest_empty_state_shares": {"O": 0.1, "Si": 0.0, "Hf": 0.0, "Pa": 0.9, "Ba": 0.0}, "threshold_shift_V": -0.823, "largest_force_left_eV_per_angstrom": 0.092, "dopants": {"Ba": {"effective_coordination_number": 5.09, "oxygen_bond_angstrom": 2.717, "share_of_its_oxygens_on_Si": 0.57, "share_of_its_oxygens_on_Hf": 0.39}, "Pa": {"effective_coordination_number": 4.13, "oxygen_bond_angstrom": 2.102, "share_of_its_oxygens_on_Si": 0.47, "share_of_its_oxygens_on_Hf": 0.29}}, "Si_O_Si_bridges": 40, "oxygens_on_one_Si": 16, "O_O_bonds": 0}, "structure_from_the_learned_potentials": {"cell_angstrom": [10.5, 10.5, 30.0], "elements": "O O O Si O O Si O O Si Si Si O O Si Si O Si O Si O Si Si Si O O Si O Si O O O Si Si O O Si O O Si O O Si O O O O O O O O O O Si O Si Si O O Si O O O O O O O O Si O O O O O O O Hf Hf Hf Hf Hf Hf O Hf O Hf O O O O Hf O Hf O O O Hf O O Hf O O O O O O Hf Hf O O O O Hf Hf O O O O O O O O O O Hf O O O O O Hf Hf Hf Hf O Hf O Hf O O O O O Hf O Pa O O O Ba Ba O O Pa O Pa Ba O O O O O Pa O Ba O", "tags": "1001000010000011101111011111001000101000010000101111001100011000011101012112222121111112122211222211221111112121212121112122212122112222121212211111111111111111111111", "positions_angstrom": [[1.024, 0.666, 12.936], [1.394, 6.51, 7.549], [8.62, 4.161, 5.292], [9.887, 7.344, 11.084], [8.257, 10.079, 8.832], [5.277, 7.773, 5.764], [3.845, 8.242, 6.332], [9.301, 0.424, 6.73], [5.096, 8.201, 10.354], [4.896, 7.31, 9.042], [1.675, 0.043, 8.918], [8.517, 4.153, 8.42], [9.757, 8.275, 7.463], [2.667, 0.768, 7.881], [8.469, 10.054, 10.469], [6.074, 3.317, 11.516], [6.549, 10.09, 14.21], [6.628, 7.547, 6.618], [4.283, 5.886, 9.488], [2.764, 2.801, 10.923], [2.559, 4.355, 10.528], [1.876, 6.854, 12.912], [4.367, 3.67, 6.335], [4.996, 6.575, 16.425], [1.947, 10.404, 10.521], [7.389, 4.133, 12.093], [8.787, 4.64, 11.439], [0.06, 6.978, 9.662], [2.022, 5.938, 6.167], [6.277, 7.185, 8.185], [6.277, 2.822, 9.918], [3.202, 4.806, 6.2], [3.911, 0.792, 6.87], [8.727, 9.536, 7.381], [9.98, 3.75, 11.963], [3.847, 7.892, 7.936], [0.785, 0.759, 11.356], [3.892, 2.138, 5.912], [4.679, 3.568, 7.924], [0.535, 7.675, 8.27], [0.061, 2.708, 6.461], [5.864, 2.07, 12.458], [7.195, 4.681, 5.962], [7.486, 8.92, 6.55], [1.434, 8.998, 8.514], [0.747, 5.16, 5.45], [6.557, 0.268, 17.053], [3.81, 9.864, 6.089], [8.833, 8.51, 10.832], [5.2, 8.17, 16.176], [0.632, 7.643, 12.098], [4.463, 6.655, 19.779], [7.202, 4.192, 7.5], [10.064, 4.243, 6.112], [5.181, 5.69, 15.083], [3.74, 5.388, 10.901], [5.148, 2.332, 8.853], [7.341, 6.294, 5.901], [0.371, 0.977, 8.716], [10.45, 7.821, 17.748], [3.038, 2.691, 12.507], [2.702, 7.331, 5.577], [9.688, 4.899, 7.563], [8.979, 2.593, 8.537], [5.714, 4.137, 5.484], [3.181, 6.522, 11.937], [1.236, 2.245, 10.823], [8.449, 4.782, 9.866], [9.943, 1.676, 7.585], [9.009, 6.199, 11.859], [5.21, 1.019, 7.866], [3.888, 2.054, 9.978], [10.031, 0.844, 24.708], [7.133, 2.384, 14.899], [10.088, 1.914, 20.681], [1.282, 3.237, 22.692], [3.034, 4.654, 23.173], [1.282, 1.992, 24.28], [8.288, 7.236, 24.283], [10.134, 5.647, 19.468], [6.534, 4.656, 23.173], [8.216, 3.112, 20.55], [8.233, 1.782, 18.945], [8.37, 8.377, 20.488], [8.285, 4.704, 19.195], [0.23, 1.57, 16.073], [9.064, 7.34, 18.532], [8.293, 8.486, 22.701], [6.474, 4.37, 21.019], [1.284, 5.765, 22.893], [10.035, 9.901, 23.186], [1.285, 8.486, 22.7], [1.359, 3.022, 20.622], [2.155, 8.028, 13.974], [10.038, 8.533, 24.662], [3.033, 8.535, 24.656], [8.283, 1.99, 24.278], [3.032, 3.287, 24.648], [5.137, 9.458, 18.96], [6.276, 5.597, 19.355], [10.032, 3.286, 24.653], [4.783, 0.516, 22.889], [10.04, 9.744, 20.996], [0.637, 9.046, 18.69], [6.62, 9.686, 21.052], [9.944, 7.132, 20.868], [4.944, 8.406, 20.575], [2.921, 5.53, 18.944], [4.785, 5.769, 22.885], [9.839, 2.53, 14.435], [6.531, 3.286, 24.644], [3.04, 4.311, 21.005], [3.031, 9.903, 23.182], [6.494, 0.511, 19.207], [3.038, 6.092, 24.701], [6.788, 7.192, 20.454], [8.285, 0.513, 22.894], [10.044, 4.382, 21.086], [6.474, 1.893, 20.764], [0.562, 1.389, 18.029], [3.033, 0.846, 24.704], [4.678, 4.264, 18.934], [1.281, 0.514, 22.895], [4.781, 3.242, 22.69], [6.533, 9.904, 23.182], [2.864, 1.781, 20.343], [6.535, 6.092, 24.7], [10.211, 8.292, 16.248], [8.289, 3.237, 22.692], [8.286, 5.766, 22.889], [9.8, 0.526, 19.284], [4.636, 2.857, 20.438], [4.782, 1.992, 24.274], [4.786, 7.239, 24.279], [10.034, 6.091, 24.706], [10.035, 4.652, 23.178], [8.234, 9.721, 18.947], [1.285, 7.238, 24.284], [1.226, 4.225, 19.02], [6.536, 8.534, 24.653], [3.027, 9.273, 20.899], [4.784, 8.491, 22.697], [6.531, 0.846, 24.702], [1.201, 8.377, 20.659], [7.79, 7.691, 15.058], [0.299, 9.291, 14.384], [0.806, 6.458, 17.895], [9.177, 9.684, 13.317], [4.967, 4.554, 11.601], [4.731, 10.274, 11.75], [3.059, 0.061, 18.034], [1.366, 5.448, 13.502], [4.959, 1.723, 18.694], [7.217, 9.125, 16.186], [7.271, 0.108, 11.346], [7.857, 1.104, 13.667], [6.34, 6.76, 13.174], [1.83, 6.638, 20.191], [9.194, 0.279, 15.639], [9.78, 0.43, 10.943], [3.593, 6.161, 17.175], [1.75, 2.795, 15.34], [1.063, 3.289, 13.448], [6.227, 6.09, 17.435], [5.286, 3.328, 16.283], [1.427, 0.067, 15.656]]}, "structure_after_r2SCAN": {"cell_angstrom": [10.5, 10.5, 30.0], "elements": "O O O Si O O Si O O Si Si Si O O Si Si O Si O Si O Si Si Si O O Si O Si O O O Si Si O O Si O O Si O O Si O O O O O O O O O O Si O Si Si O O Si O O O O O O O O Si O O O O O O O Hf Hf Hf Hf Hf Hf O Hf O Hf O O O O Hf O Hf O O O Hf O O Hf O O O O O O Hf Hf O O O O Hf Hf O O O O O O O O O O Hf O O O O O Hf Hf Hf Hf O Hf O Hf O O O O O Hf O Pa O O O Ba Ba O O Pa O Pa Ba O O O O O Pa O Ba O", "tags": "1001000010000011101111011111001000101000010000101111001100011000011101012112222121111112122211222211221111112121212121112122212122112222121212211111111111111111111111", "positions_angstrom": [[1.011, 0.57, 12.935], [1.394, 6.51, 7.549], [8.62, 4.161, 5.292], [9.896, 7.349, 11.067], [8.257, 10.079, 8.832], [5.277, 7.773, 5.764], [3.845, 8.242, 6.332], [9.301, 0.424, 6.73], [5.096, 8.176, 10.366], [4.896, 7.31, 9.042], [1.675, 0.043, 8.918], [8.517, 4.153, 8.42], [9.757, 8.275, 7.463], [2.667, 0.768, 7.881], [8.474, 10.074, 10.459], [6.087, 3.3, 11.495], [6.488, 10.042, 14.11], [6.628, 7.547, 6.618], [4.282, 5.875, 9.46], [2.773, 2.78, 10.946], [2.553, 4.328, 10.524], [1.902, 6.831, 12.897], [4.367, 3.67, 6.335], [4.718, 6.304, 16.179], [1.933, 10.4, 10.52], [7.401, 4.115, 12.068], [8.779, 4.683, 11.418], [0.082, 6.954, 9.659], [2.022, 5.938, 6.167], [6.277, 7.185, 8.185], [6.294, 2.804, 9.904], [3.202, 4.806, 6.2], [3.911, 0.792, 6.87], [8.727, 9.536, 7.381], [10.022, 3.854, 11.925], [3.847, 7.892, 7.936], [0.772, 0.74, 11.366], [3.892, 2.138, 5.912], [4.679, 3.568, 7.924], [0.535, 7.675, 8.27], [0.061, 2.708, 6.461], [5.882, 2.066, 12.456], [7.195, 4.681, 5.962], [7.486, 8.92, 6.55], [1.434, 8.998, 8.514], [0.747, 5.16, 5.45], [6.274, 0.058, 16.888], [3.81, 9.864, 6.089], [8.911, 8.55, 10.774], [5.04, 7.88, 15.896], [0.638, 7.606, 12.097], [4.139, 6.413, 19.556], [7.202, 4.192, 7.5], [10.064, 4.243, 6.112], [4.848, 5.404, 14.84], [3.736, 5.366, 10.864], [5.148, 2.332, 8.853], [7.341, 6.294, 5.901], [0.371, 0.977, 8.716], [10.176, 7.617, 17.54], [3.026, 2.68, 12.536], [2.702, 7.331, 5.577], [9.688, 4.899, 7.563], [8.979, 2.593, 8.537], [5.714, 4.137, 5.484], [3.191, 6.51, 11.899], [1.232, 2.237, 10.885], [8.42, 4.804, 9.85], [9.943, 1.676, 7.585], [8.952, 6.249, 11.821], [5.21, 1.019, 7.866], [3.894, 2.052, 9.99], [9.716, 0.583, 24.503], [7.123, 2.255, 14.923], [9.769, 1.667, 20.534], [0.966, 2.976, 22.488], [2.719, 4.394, 22.969], [0.966, 1.731, 24.075], [7.972, 6.976, 24.078], [9.834, 5.418, 19.237], [6.218, 4.395, 22.968], [7.909, 2.883, 20.353], [7.942, 1.551, 18.769], [8.056, 8.136, 20.285], [7.972, 4.471, 18.993], [0.085, 1.523, 16.011], [8.78, 7.133, 18.294], [7.978, 8.225, 22.496], [6.142, 4.131, 20.802], [0.968, 5.504, 22.688], [9.719, 9.64, 22.981], [0.97, 8.226, 22.495], [1.041, 2.794, 20.409], [2.172, 8.007, 13.957], [9.722, 8.272, 24.458], [2.718, 8.274, 24.451], [7.968, 1.729, 24.073], [2.716, 3.026, 24.444], [4.855, 9.204, 18.763], [5.946, 5.342, 19.132], [9.717, 3.025, 24.449], [4.467, 0.256, 22.685], [9.722, 9.492, 20.8], [0.348, 8.822, 18.519], [6.316, 9.436, 20.851], [9.62, 6.886, 20.653], [4.642, 8.148, 20.369], [2.61, 5.301, 18.696], [4.469, 5.508, 22.68], [9.802, 2.445, 14.259], [6.215, 3.025, 24.439], [2.715, 4.069, 20.801], [2.716, 9.642, 22.978], [6.194, 0.278, 19.03], [2.722, 5.831, 24.497], [6.476, 6.956, 20.188], [7.97, 0.252, 22.689], [9.746, 4.15, 20.862], [6.172, 1.655, 20.583], [0.303, 1.25, 17.961], [2.717, 0.586, 24.5], [4.34, 4.018, 18.718], [0.965, 0.254, 22.69], [4.465, 2.982, 22.485], [6.217, 9.643, 22.977], [2.556, 1.548, 20.164], [6.219, 5.832, 24.496], [10.009, 8.202, 16.067], [7.973, 2.976, 22.487], [7.97, 5.505, 22.685], [9.502, 0.303, 19.125], [4.322, 2.63, 20.253], [4.466, 1.732, 24.069], [4.471, 6.978, 24.075], [9.718, 5.83, 24.501], [9.719, 4.391, 22.973], [7.942, 9.493, 18.74], [0.969, 6.977, 24.08], [0.914, 3.992, 18.787], [6.22, 8.274, 24.449], [2.717, 9.006, 20.679], [4.469, 8.23, 22.493], [6.215, 0.585, 24.498], [0.889, 8.114, 20.464], [7.617, 7.535, 14.932], [0.278, 9.237, 14.307], [0.504, 6.234, 17.636], [9.18, 9.589, 13.239], [4.97, 4.523, 11.552], [4.734, 10.24, 11.799], [2.755, -0.155, 17.973], [1.392, 5.423, 13.479], [4.662, 1.487, 18.525], [7.006, 8.933, 16.06], [7.257, 0.094, 11.327], [7.828, 1.049, 13.621], [6.151, 6.669, 13.105], [1.481, 6.379, 19.947], [9.11, 0.231, 15.493], [9.752, 0.495, 10.943], [3.303, 5.985, 16.948], [1.608, 2.785, 15.334], [1.031, 3.3, 13.426], [5.917, 5.748, 17.192], [5.034, 3.046, 16.082], [1.308, 0.038, 15.635]]}, "run_times": ["melt and quench of 2 cells with the learned potential PET-MAD, 64 runs (166 atoms): 2,533 to 7,048 s each on 4 vCPUs (AMD EPYC, Intel Xeon).", "r²SCAN relaxation, 128 runs (166 atoms): 292 to 1,799 s each on 16 vCPUs (AMD EPYC, Intel Xeon).", "HSE06 single point, 4 runs (166 atoms): 450 to 884 s each on 16 vCPUs (AMD EPYC, Intel Xeon)."]}